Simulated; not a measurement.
{"formula": "LaV3O9", "space_group": "P2_1/m", "property": "point defect", "of": {"defect": "Mo on V's site", "site": ["V", "4f", 0.4441, 0.5725, 0.3011]}, "method": {"name": "DD-RSH-CAM supercell at one k-point, with the atoms held where r²SCAN left them after a search in PBEsol, and corrected for its size", "program": "Our DFT code for the hybrid's energies, with VASP 6.6.1 for the search and the defect's orbitals, our DFT code for the band gap and the permittivities, and pydefect 0.10.1 for the correction", "known_error": "Seventeen donors' levels were 0.19 eV from measured ones on average, but the six deeper than 0.1 eV were 0.4 off and the worst 1.7. Those checks against measurement, and any on this hybrid's levels in the notes, took its energies from VASP, and weren't repeated with our DFT code's, which are used here."}, "notes": ["Only the nearest neighbours are listed, so longer bonds may be left out.", "The remaining notes are on the crystal's structure and ground state.", "In our tests on thirteen oxides of pentavalent V, the gap in r²SCAN was from 13% narrower than the measured one to 30% wider, and more often wider."], "caution": "Some of these results are doubtful; see the notes after them.", "values": {"host_band_gap_eV": 5.67, "stable_charges": [1, 0], "further_charges_may_be_stable": true, "transition_levels": [{"charges": "+1/0", "above_valence_band_eV": 3.68, "below_conduction_band_eV": 1.99}]}, "structure": {"cell": {"a": 4.974, "b": 9.489, "c": 7.44, "beta": 100.25}, "sites": [["La", "2e", 0.0784, 0.25, 0.0009], ["V", "2e", 0.7358, 0.25, 0.3487], ["V", "4f", 0.4441, 0.5725, 0.3011], ["O", "2e", 0.0654, 0.25, 0.3532], ["O", "2e", 0.6141, 0.25, 0.125], ["O", "2e", 0.7165, 0.25, 0.723], ["O", "4f", 0.2227, 0.0089, 0.1442], ["O", "4f", 0.2817, 0.1096, 0.7815], ["O", "4f", 0.3883, 0.5926, 0.5598]], "relaxed_in": "r²SCAN", "starting_structure": "a calculated one from the Materials Project"}, "ground_state": {"method": "r²SCAN", "program": "our DFT code", "energy_above_hull_meV_per_atom": 14, "magnetic_order": "none"}, "notes_on_the_results": {"notes": ["Charges from +1 to −1 were calculated, in a supercell of 78 atoms whose images lie 9.5 Å apart. There, at one mean-value k-point, away from Γ, VASP relaxed ten defect structures with PBEsol, and then, with r²SCAN, the best at each charge that the defect held. A relaxation stops, often at its first step in the second functional, once it is predicted to gain under 4 meV more in the first or 8 meV in the second, and that gain is counted. One that runs out of steps may have up to 50 meV left. The size correction (after Kumagai and Oba) uses a static permittivity of 10 to 20 by axis. Of two sites it is on the one that is lowest at a charge of +1, by 0.25 eV in PBEsol. Its other charges were started only there, and on another site its levels may differ.", "VASP then ran DD-RSH-CAM on three of the defect's structures and on the perfect cell, with the atoms held. Those are the states that were stable in r²SCAN or might become so, and the hybrid hasn't tested any other charge. The valence-band top is the perfect cell's highest level, moved by r²SCAN's step from its k-point to the true top, and the gap of 5.7 eV is DD-RSH-CAM's by our DFT code. DD-RSH-CAM's share of exact exchange falls from 100% at short range to 23% at long range, which is the inverse of the crystal's electronic permittivity, and is half way between at 0.3 Å. Where a band edge is made of d levels whose shell isn't full, DD-RSH-CAM's gap can be far too wide: by 1 to 3 eV in the monoxides from MnO to NiO (Liu et al., 2020, J. Phys.: Condens. Matter 32, 015502). In our tests it is 0.7 eV too wide in TiO₂, whose shell is empty, and in LiCoO₂, whose cobalt has no moment, it is 6.5 eV where HSE06 gives 4.2. Our DFT code then ran each of VASP's DD-RSH-CAM supercells again, with its own PAW files, starting from VASP's spins, and sought no other spin. The hybrid's energies and forces, the potentials for its size corrections and the perfect cell's levels are all our DFT code's. VASP's runs give only the shapes and heights of the defect's orbitals, which decide whether a state counts, and the atoms' shares of the spin.", "As the Fermi level rises through the gap, the defect's charge goes from +1 to 0. (+1/0) lies 3.68 eV above the valence-band top and 1.99 eV below the conduction-band bottom. No negative state was found to be stable in the gap.", "At a charge of +1, it has 5 O at 1.69 to 2.03 Å, where V had 5 O at 1.63 to 2.00 Å. At a charge of 0, with one unpaired electron and 81% of the atoms' spin on one V, it has 5 O at 1.72 to 2.04 Å, where V had 5 O at 1.63 to 2.00 Å.", "At a charge of 0, DD-RSH-CAM leaves a force of 3.1 eV/Å, net of any in the perfect cell, on an atom, so that state might gain up to some tenths of an eV by relaxing.", "Where Mo has a partly filled d or f shell, its levels are less sure, since its structures and spins are r²SCAN's, and a hybrid too can misplace such a shell. At a charge of −1 the extra electrons spread widely from each of the search's usual starting structures that settled in PBEsol, whose conduction band lies too low. So four distorted starting structures were relaxed again at a k-point where that band lies 0.16 eV higher. None gave a settled structure with those electrons localised in the gap. A DX centre isn't ruled out."]}, "run_times": {"this_property": ["Our DFT code, r²SCAN DFPT permittivity and Born charges with their ground state (26 atoms, 48 k-points, further k-points of its own for the field's response): 35 s on 16 vCPUs (Intel Xeon).", "Our DFT code, RPA@r²SCAN dielectric matrix at one q-point with its ground state (26 atoms, 2 k-points, 1,442 empty bands, 150 eV screening cutoff): 75 s on 16 vCPUs (AMD EPYC).", "Our DFT code, DD-RSH-CAM single point (26 atoms, 24 k-points): 2.0 min on 16 vCPUs (AMD EPYC).", "Our DFT code, DD-RSH-CAM's screened stand-in single point with band energies (26 atoms, 24 k-points, bands at 3 k-points): 3.2 min on 16 vCPUs (AMD EPYC).", "Our DFT code, r²SCAN single point (26 atoms, 24 k-points): 10 s on 4 vCPUs (AMD EPYC).", "Our DFT code, HSE06 single point with band energies (26 atoms, 24 k-points, bands at 3 k-points): 2.2 min on 16 vCPUs (AMD EPYC).", "Our DFT code, r²SCAN single point with band energies (26 atoms, 63 k-points, bands at 4 k-points): 9 s on 16 vCPUs (AMD EPYC).", "Our DFT code, r²SCAN DFPT Γ-point phonons, permittivity and Born charges with their ground state (26 atoms, 48 k-points, further k-points of its own for the field's response): 98 s on 16 vCPUs (AMD EPYC).", "pydefect, finite-size charge corrections, 14 runs: 1 to 3 s each on 4 vCPUs, summing to 26 s.", "Our DFT code, DD-RSH-CAM single point of a supercell, 4 runs (78 atoms, 1 k-point): from 3.5 min to 15 min (spin-polarised) on 4 vCPUs (Intel Xeon), summing to 38 min.", "Its runs, timed or not, include those on the perfect crystal, and the semilocal search for the defect's structures."]}}